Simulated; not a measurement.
{"formula": "LaCuO2", "space_group": "R-3m", "property": "point defect", "of": {"defect": "C on O's site"}, "method": {"name": "r²SCAN supercell at one k-point, searched from several starting structures in PBEsol, corrected for its size, and set against HSE06's band edges", "program": "VASP 6.6.1, with our DFT code for the band edges and the permittivity, and pydefect 0.10.1 for the correction", "known_error": "Twenty-four acceptors' levels were 0.26 eV from measured ones on average, and mostly too deep; formation energies were 0.5 eV off for Schottky and Frenkel pairs, nearly all in halides, and a like calculation of neutral oxygen vacancies was 0.8 eV off."}, "notes": ["Charges from +4 to −2 were calculated, in a supercell of 48 atoms whose images lie 9.8 Å apart. There, at one mean-value k-point, away from Γ, VASP relaxed 23 defect structures with PBEsol, and then, with r²SCAN, the best at each charge that the defect held. A relaxation stops, often at its first step in the second functional, once it is predicted to gain under 4 meV more in the first or 8 meV in the second, and that gain is counted. One that runs out of steps may have up to 50 meV left. The size correction (after Kumagai and Oba) uses a static permittivity of 8.3 to 14.2 by axis.", "O₂ is taken as no richer than at 1000 K and 1 bar, and all else is at 0 K.", "The remaining notes are on the crystal's structure and ground state.", "r²SCAN binds monovalent Cu in oxides too weakly against divalent Cu and the metal, by about 0.1 eV for each Cu atom in our test against measurement. So it makes Cu₂O unstable against CuO and Cu, though the real one is stable.", "r²SCAN puts Cu's and Ag's filled d levels too high, so such a compound's gap is typically 0.8 to 1.5 eV too narrow, and can close."], "caution": "Some of these results are doubtful; see the notes after them.", "structure": {"cell": {"a": 3.853, "c": 16.889}, "sites": [["La", "3a", 0, 0, 0], ["Cu", "3b", 0, 0, 0.5], ["O", "6c", 0, 0, 0.3937]], "relaxed_in": "r²SCAN", "starting_structure": "a measured one from the Crystallography Open Database"}, "values": {"host_band_gap_eV": 3.87, "stable_charges": null, "transition_levels": [{"charges": "+4/+3", "above_valence_band_eV": null, "below_conduction_band_eV": null}, {"charges": "+3/+2", "above_valence_band_eV": null, "below_conduction_band_eV": null}, {"charges": "+2/0", "above_valence_band_eV": null, "below_conduction_band_eV": null}, {"charges": "0/-1", "above_valence_band_eV": 2.46, "below_conduction_band_eV": 1.41}, {"charges": "-1/-2", "above_valence_band_eV": 3.08, "below_conduction_band_eV": 0.79}], "formation_energy_with_fermi_level_at_valence_band_top_eV": {"+4": null, "+3": null, "+2": null, "0": 8.47, "-1": 10.93, "-2": 14.0}, "formation_energy_with_fermi_level_in_mid_gap_eV": 8.47, "growth_for_these_energies": {"favours_the_defect": "most", "chemical_potentials_from_elements_at_0_K_eV": {"C": -2.63, "O": -1.64}, "in_equilibrium_with": ["the phases into which the crystal would decompose, in its place", "elemental Cu", "solid La₂O₂(CO₃) from the Materials Project", "solid La₄CuO₇ from Alexandria"]}, "unpaired_electrons": {"+4": 0, "+3": 1, "+2": 0, "0": 2, "-1": 1, "-2": 0}}, "ground_state": {"method": "r²SCAN", "program": "our DFT code", "energy_above_hull_meV_per_atom": 19, "magnetic_order": "none"}, "notes_on_the_results": {"notes": ["Aligned by the mean electrostatic potential, HSE06's valence-band top lies 0.89 eV below r²SCAN's, and its conduction-band bottom 0.22 eV above r²SCAN's, whose gap is 2.75 eV with the supercell's settings. Unless it is said below, a deep level stays put while those edges move, so its depth changes by that edge's shift.", "At a charge of −2, it has 1 Cu at 1.77 Å and 3 La at 2.43 Å, where O had 1 Cu at 1.79 Å and 3 La at 2.45 Å. At a charge of −1, with one unpaired electron and 67% of the atoms' spin on one C and one Cu, it has 1 Cu at 1.77 Å and 3 La at 2.42 to 2.54 Å, where O had 1 Cu at 1.79 Å and 3 La at 2.45 Å. At a charge of 0, with two unpaired electrons and 72% of the atoms' spin on one C and one Cu, it has 1 Cu at 1.76 Å and 3 La at 2.59 Å, where O had 1 Cu at 1.79 Å and 3 La at 2.45 Å. At a charge of +3, with one unpaired electron and 63% of the atoms' spin on two Cu and one C, it has 1 O at 1.31 Å and 1 Cu at 1.81 Å, where O had 1 Cu at 1.79 Å and 3 La at 2.45 Å (of which 3 La are now 2.97 to 4.81 Å away), and lies 2.2 Å off the site, and one O atom has moved 1.5 Å towards the defect's site. At a charge of +4, it has 1 O at 1.23 Å and 1 Cu at 1.75 Å, where O had 1 Cu at 1.79 Å and 3 La at 2.45 Å (of which 3 La are now 3.08 to 4.62 Å away), and lies 1.9 Å off the site, and one O atom has moved 1.6 Å towards the defect's site.", "These energies put the crystal 19 meV per atom above its competing phases of other formulas, which is within the functional's error, so it is taken as level with them, which narrows the chemical potentials' range or fixes them.", "Much of the conduction-band bottom lies on La, whose 4f levels r²SCAN misplaces, so the defect's levels are less sure than usual.", "This method gives each carrier all of its band edge's move from r²SCAN to HSE06, or none of it, though a carrier may really take a part. Carriers that several atoms near the defect share are given none, which may leave the calculated state too low at a charge of +4, +3, +2 and +1. So the energy at a charge of +4, +3, +2 or +1 turns on that, and isn't settled. That leaves the list of stable charges and the levels (+4/+3) and (+3/0) unsettled.", "The closed shell at a charge of +2 came out unstable beside a stable open one, from whose structure it wasn't started. So a lower form or spin of it may have been missed, and its energy and levels aren't settled.", "These numbers aren't settled, and are only for information. With the Fermi level at the valence-band top, the formation energy came out at 4.89 eV at a charge of +4, 5.55 eV at +3, 6.68 eV at +2 and 7.67 eV at +1. Counted from the valence-band top, the runs put the level (+4/+3) at 0.66 eV and the level (+3/0) at 0.97 eV.", "The size correction reaches 2.6 eV, so the energy at a charge of +4 and +3 is less sure. Its structure at a charge of +2 isn't described here, and may differ by bonds that are broken or made. No charge more positive than +4 was calculated, though it may reach one, so a level may be missing, and the formation energy too high. Each charge's spin was chosen in PBEsol, at a k-point that splits degenerate levels, so a higher one may be the true one. At a charge of +3 it has moved so far that it is really an interstitial beside a vacancy. Only the nearest neighbours are listed, so longer bonds may be left out. HSE06 often makes so wide a gap too narrow, by a few tenths of an eV or, in the widest, by over 2 eV, so levels may lie further from one edge or both than is given, and one just inside the true gap may be missed. The edges' error also passes into the formation energies of charged states, and of those with a shallow or localised carrier.", "With two or more holes, this defect may have a lower structure than the search found, since the atoms around it can then bond or move in more ways than were tried. So the values that this is likeliest to change aren't given, and the others are for the structures that were found."]}, "run_times": {"this_property": ["Our DFT code, r²SCAN single point (4 atoms, 196 k-points): 6 s on 4 vCPUs (AMD EPYC).", "Our DFT code, HSE06 single point with band energies (4 atoms, 196 k-points, bands at 1 k-point): 17 s on 16 vCPUs (AMD EPYC).", "Our DFT code, r²SCAN single point with band energies (4 atoms, 256 k-points, bands at 4 k-points): 6 s on 4 vCPUs (AMD EPYC).", "Our DFT code, r²SCAN DFPT Γ-point phonons, permittivity and Born charges with their ground state (4 atoms, 196 k-points, further k-points of its own for the field's response): 22 s on 4 vCPUs (AMD EPYC).", "pydefect, finite-size charge corrections, 29 runs: 2 to 4 s each on 4 vCPUs (AMD EPYC), summing to 65 s.", "Its runs, timed or not, include those on the perfect crystal, and any on an element, but not those behind its hull of competing phases."]}}